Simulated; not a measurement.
{"fragment": "SiH3", "formula": "SiH3", "covered_by": "F*, 9 in the cell, or 5.7 a nm²", "face": "PtSi(011)", "about": "Part of a network of reactions for the thermal atomic layer deposition of PtSi on itself. The slab was cut from the crystal at rev-vdW-DF2's lattice (a = 5.657, b = 3.626, c = 5.967 Å), and is 8.2 Å thick, with its lowest 50% of atoms held and Si outermost. In rev-vdW-DF2 it had the lowest surface energy of 37 endings of 9 low-index faces that aren't polar, each in its smallest cell, at chemical potentials midway between those of the film's equilibria with its two neighbouring solids. In rev-vdW-DF2's tests of this slab with Cl, CO and an adatom, a finer k-mesh than the energies' moved an energy of adsorption by up to 0.02 eV (1.4%), and more held layers by 0.11 eV (9.7%), where the percentages are of those energies' mean size.", "method": "Plane-wave PAW DFT in our DFT code. rev-vdW-DF2 made the structures and vibrations, from starts that learned potentials proposed, and r²SCAN+rVV10, optB88-vdW and RPBE are single points on those structures. optB88-vdW is close kin to rev-vdW-DF2, so their agreement shows little. RPBE has no dispersion, so it binds large fragments too weakly, to the slab and to each other. A star marks what is adsorbed. Energies are electronic, with no zero-point energy unless they say so. PET-MAD ran with D3 dispersion. The slab is Pt48Si48, with its lowest 48 atoms held, in a cell of 1.58 nm² by 25 Å, with a dipole correction. Its k-mesh is 2×2 shifted for structures and 2×2 shifted for energies, which are extrapolated from a Gaussian smearing of 0.2 eV. Each energy had a search for lower electronic states. rev-vdW-DF2's also tested for a magnet, and the other methods have spin only where it found one. In a bond or a structure the slab's atoms are marked (s) and the layer's (l), and z is from the slab's highest atom under the layer alone. Atoms count as bonded within 1.22 times the sum of their covalent radii plus 0.1 Å, and hollows of different stacking aren't told apart. Wavenumbers are with the slab held still, so by the reduced mass the stretch of a bond to one of its atoms is too low, by up to about half where that atom is much the lighter. The layer is held still too, so the stretch of a heavy atom's bond to one of its light atoms can be several times too low. The layer's copies are spectators, and whatever the equation names is added to them. Every structure has that same count, which stay whole on the slab but are arranged anew, and its energy is taken against the layer alone, as its own search arranged it, which needn't be the lowest way. What is added can squeeze the spectators into the rest of a small cell, which can cost more than on a wide face at this coverage. Only a metal atom that is added, bare or in a complex, may bond to spectators, and not if one of its ligands is their like. Any other bond to one counts as another species, and so as another step. Whether such a layer would form, or last at a process's temperature, isn't tested here.", "the_layer_alone_in_rev-vdW-DF2": {"copies_by_their_bonds": {"F to 1 Si": 9}, "it_rebuilds_the_face": "It moves atoms of the slab by up to about 0.8 Å."}, "known_errors": ["Against 9 binding energies of H, O and small molecules on Ru, Rh and Ir, derived from measurements, the mean absolute error was 0.33 eV (29% of the mean size) in rev-vdW-DF2, 0.49 (43%) in r²SCAN+rVV10, 0.33 (29%) in optB88-vdW and 0.29 (25%) in RPBE. In rev-vdW-DF2, all of them were too strong. RPBE's error is mostly that of NH₃ and two alkanes, which it binds too weakly or not at all. In rev-vdW-DF2, 7 differences between them of over 0.2 eV (0.61 on average) were 25% off, and 100% had the right sign. So rev-vdW-DF2 missed our pass mark (0.2 eV and 25%, with differences under 50% off and 85% right in sign). Trends between faces are barely tested. No measured case had a halogen, a precursor or a large ligand, or was on Mo or a compound.", "That check is of clean faces. Among spectators only two values were checked, water's binding among O on Ru and CO's barrier to burning among O on Rh (with 0.44 of a layer, against the measured 0.5), and the mean absolute error was 0.18 eV (20% of the mean size) in rev-vdW-DF2, 0.33 (37%) in r²SCAN+rVV10, 0.18 (21%) in optB88-vdW and 0.27 (30%) in RPBE. These are too few for a pass.", "A lower arrangement may exist. A fragment that is no step's reactant has seldom had such a start.", "Of 161 random states and tops on covered faces, a search twice as long from another seed found one lower by over 0.1 eV for 29 (18%), by 1.12 eV at most, and only a higher one for 25. It found one for 1 of the 2 that had none.", "In 14 random cases with no spin in the narrower cells, VASP's r²SCAN+rVV10 gave the saddles' heights over their two ends within 0.008 eV of this program's on average (1.0% of their mean size), and 0.04 eV at worst."], "search": "The learned potential PET-MAD relaxed 120 starts, and then 64 changes to the lowest. Some were set aside, as one of the slab's atoms left its site (35 starts); it bonded to a spectator (16 starts); a spectator rose out of contact with the slab (4 starts). Another learned potential relaxed the lowest again. DFT relaxed 4 of the proposed structures.", "reaction": "SiH4(g) → SiH3* + 0.5 H2(g)", "its_energy_eV": {"covered": {"rev-vdW-DF2": -0.46, "r²SCAN+rVV10": -0.53, "optB88-vdW": -0.47, "RPBE": 0.16, "range": "0.69 eV, 170% of their mean size (0.07 eV without RPBE)", "signs": "differ, but only by RPBE's"}, "clean": {"rev-vdW-DF2": -0.9, "r²SCAN+rVV10": -1.05, "optB88-vdW": -0.91, "RPBE": -0.59}}, "rise_from_the_clean_face_eV": {"rev-vdW-DF2": 0.44, "r²SCAN+rVV10": 0.52, "optB88-vdW": 0.43, "RPBE": 0.75, "range": "0.32 eV, 60% of their mean size (0.09 eV without RPBE)", "signs": "agree"}, "in_rev-vdW-DF2": {"bonded": "Si to 1 Pt", "bonded_on_the_clean_face": "Si to 1 Si", "bonds_to_the_slab_Å": {"Si1–Pt(s)": [2.48]}, "own_bonds_Å": {"Si1–H2": 1.49, "Si1–H3": 1.49, "Si1–H4": 1.49}, "bader_charge_e": 0.41, "bader_charges_e": {"Si1": 2.3, "H2": -0.62, "H3": -0.64, "H4": -0.63}, "work_function_eV": {"the_layer_alone": 6.25, "with_it": 6.13}, "wavenumbers_cm-1": "110 134 258 289 533 539 842 920 941 2164 2188 2196", "to_the_nearest_spectators_Å": ["H4–F(l) 2.74", "Si1–F(l) 3.12", "Si1–F(l) 3.19"], "structure_Å": "Si1 0.00 0.00 1.30; H2 -0.86 0.81 2.19; H3 -0.33 -1.44 1.49; H4 1.43 0.26 1.61; Pt(s) -0.43 0.63 -1.06; F(l) 4.08 0.33 0.93; F(l) -0.04 3.12 1.22; F(l) 1.93 -2.54 1.11"}, "doubts": ["Some of these results are doubtful; see the notes after them."], "notes_on_the_results": {"doubts": ["SiH3*, with the layer, moves an atom of the slab by about 0.82 Å, so it doesn't simply lie on the face as that was cut.", "In rev-vdW-DF2 1 of 4 starts of SiH3* didn't stay as they were. The lowest of those moved an atom of the surface by 1.9 Å, 0.41 eV below the given state, which may be short-lived."]}, "run_times": ["a search for a fragment's layers with the learned potential PET-MAD (120 atoms): 4,439 s on 16 vCPUs (AMD EPYC).", "anneals by molecular dynamics, and relaxations with a learned potential, and not DFT (105 atoms): 103 s on one shared H100.", "relaxations with a learned potential, and not DFT, 2 runs (105 to 109 atoms): 1 s each on one shared H100.", "rev-vdW-DF2 relaxation of a slab in our DFT code, 7 runs (105 to 109 atoms): 87 to 288 s each on 16 vCPUs (AMD EPYC, Intel Xeon).", "rev-vdW-DF2 single point on a slab in our DFT code, with a search for lower electronic states, 3 runs (105 to 109 atoms): 29 to 367 s each on 16 vCPUs (AMD EPYC, Intel Xeon).", "a search for a fragment's poses with the learned potential PET-MAD (100 atoms): 115 s on 16 vCPUs (AMD EPYC).", "a search for a fragment's poses among spectators with the learned potential PET-MAD (109 atoms): 752 s on 16 vCPUs (AMD EPYC).", "r²SCAN+rVV10 single point on a slab in our DFT code, with a search for lower electronic states, 2 runs (105 to 109 atoms): 239 to 380 s each on 16 vCPUs (AMD EPYC, Intel Xeon).", "optB88-vdW single point on a slab in our DFT code, with a search for lower electronic states, 2 runs (105 to 109 atoms): 60 to 126 s each on 16 vCPUs (AMD EPYC, Intel Xeon).", "RPBE single point on a slab in our DFT code, with a search for lower electronic states, 2 runs (105 to 109 atoms): 40 to 117 s each on 16 vCPUs (AMD EPYC, Intel Xeon).", "rev-vdW-DF2 force constants of an adsorbate by finite differences in our DFT code (109 atoms): 1,045 s on 16 vCPUs (Intel Xeon)."]}